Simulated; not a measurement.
{"property": "formation energy and charge levels of a defect in a 2D semiconductor or insulator", "host": "monolayer WS₂ (2H)", "formula": "WS2", "defect": "Ru on a site of W beside an adatom of H", "symbol": "Ru_W–H_ad", "series": ["Atoms on a site of W, beside an adatom of H, in monolayer WS₂, with what is put in changing", "Monolayers with Ru on the site of a cation beside H as an adatom, with the host changing"], "method": "Plane-wave PAW DFT in our DFT code, on a free-standing monolayer that repeats only in its plane, with no symmetry and no vibrations. r²SCAN+rVV10 made 98 rough relaxations in a cell of 48 sites at one k-point, from different sites, remade bonds, random moves and net spins, and from the lowest neutral shapes among 120 relaxations in the learned potential PET-MAD and in another. r²SCAN+rVV10 relaxed the lowest few at each charge in the main cell of 108 sites at Γ, and HSE06, which has no dispersion here, relaxed the lowest few of those, and each charge's shape at the next. r²SCAN+rVV10 also tried HSE06's lowest. rev-vdW-DF2 relaxed only r²SCAN+rVV10's lowest, or failing that HSE06's. Each of these three functionals has its own lattice, which is held. Forces were brought under 0.025 eV/Å. The charges from −2 to +2 were tried. The screened hybrid is a single point on HSE06's structure. It is r²SCAN with a share of exact exchange that follows the sheet's calculated screening, from 7% at short range to 100% at long range. Spin–orbit coupling is only in the values that name it, which are single points with any moment along the normal. Each listed charge's lowest state in the main cell was tested by our DFT code's search for lower electronic states. A charged cell is corrected to a lone defect by our own form of the dielectric-slab correction (after Komsa and others, Phys. Rev. X 4, 031044), with r²SCAN+rVV10's static polarisabilities and the far atoms' potentials.", "lab_check_and_known_error": "This kind missed its lab check for levels, sites and ionisation energies, and passed it for the type of doping. The levels were measured by tunnelling in Mo and W dichalcogenides on substrates, while these sheets are free, and are themselves uncertain by 0.1 to 0.35 eV. With spin–orbit shifts added, HSE06's one-electron levels missed 21 measured depths by 0.30 eV on average (14% of the gap, against a mark of 10%), mostly by being shallower, and ordered 87% of clearly different pairs rightly. Its charge transition levels missed 12 by 0.29 eV (15%), the screened hybrid's by 0.27 (14%), and both ordered only 55% rightly. HSE06 had the measured type of doping in 24 of 26 cases, and the site, shape or spin in 10 of 14, some of them measured on thicker crystals, and two hosts' ionisation energies missed by 3% on average. Before doubtful measurements were set aside those were 25 of 29, 10 of 15 and, for three hosts, 6%. No formation energy was checked against a measurement. In r²SCAN+rVV10, and mostly in Mo and W dichalcogenides, a cell about twice as large moved formation energies and levels by 0.02 eV on average (under 1% of the mean energy or gap), though a shallow carrier's can move by 0.2. In that functional VASP repeated 49 formation energies to 0.02 eV on average (0.7% of their mean size), and 99 levels to under 0.01 eV (0.3% of the gap). In 59 cases from across this kind, a search with three times the starts found an HSE06 state that was over 0.1 eV lower (4% of a typical gap) at 10 of 195 charges, by up to 0.85 eV, though at none in a Mo or W dichalcogenide.", "definitions": "A defect counts as named while its guests stay near their sites and no other atom leaves its own by most of a bond. Other defects of the same atoms, such as swaps, weren't searched in full. Charge transition levels are thermodynamic, between the lowest shapes and spins found at each charge, and include the weakly screened energy of charging a sheet in vacuum. Of the band gaps, only the screened hybrid's and G₀W₀'s have that energy too, so a level just beyond another method's edge (a negative depth) can be inside a free sheet's gap. The screened hybrid's depths can be a few tenths of an eV too large, as its gap is mostly wider than G₀W₀'s and lacks spin–orbit coupling. A substrate or a dielectric would narrow the gap, and make donors and acceptors shallower. A carrier spreads over the cell if its mean weight on the outer half of the atoms is over 60% of that on all. A charge that is only such a carrier isn't counted, and a method that doesn't hold a charge has no value for its levels. A defect that is positive at mid-gap acts as a donor, and one that is negative as an acceptor, while a neutral one may still be a deep trap. There two charges are given where a level lies within 0.1 eV, and a neutral defect's spread carrier counts as given up. The screening length is 2π times the in-plane polarisability. One-electron levels are Kohn–Sham eigenvalues above that method's valence band, aligned by the far atoms with no charge correction. They're among the ten bands on either side of the last filled one, less those that spread over the cell. Without spin or spin–orbit coupling each holds two electrons. HSE06's solid reservoirs have r²SCAN+rVV10's cells, which are scaled to its own minimum unless they hold layers, chains or molecules. In a limit that is rich in one of the host's elements, the monolayer sets the other's, and no further compound is considered. A method in which the monolayer is unstable against its elements has no such limits. Heights count from the bent sheet, and nearest atoms are in Å from the defect's middle, with z along the normal. Moments are Hirshfeld's. A small v is a vacancy.", "notes": ["HSE06 suits metals poorly, so its formation energies that rest on metallic Ru are less sure, though the levels don't rest on that. In HSE06, r²SCAN+rVV10 and rev-vdW-DF2 that metal has a cohesion of about 5.3, 6.7 and 7.2 eV an atom.", "In r²SCAN+rVV10 the level to the charge +2 lies well inside the valence band, and isn't listed.", "In r²SCAN+rVV10 the level to the charge -2 lies well inside the conduction band, and isn't listed."], "host_values": {"lattice_constants_Å": {"HSE06": [3.159], "r²SCAN+rVV10": [3.17], "rev-vdW-DF2": [3.173]}, "bonds_in_HSE06_Å": {"W–S": [2.4]}, "band_gap_eV": {"HSE06": 2.36, "screened hybrid": 2.93, "r²SCAN+rVV10": 1.97, "rev-vdW-DF2": 1.86, "r²SCAN+rVV10 with spin–orbit coupling": 1.71, "G₀W₀ from r²SCAN, on HSE06's structure": 2.7}, "valence_band_from_the_vacuum_eV": {"HSE06": -6.11, "screened hybrid": -6.43, "r²SCAN+rVV10": -5.95, "rev-vdW-DF2": -5.93, "r²SCAN+rVV10 with spin–orbit coupling": -5.72}, "static_screening_length_in_r²SCAN+rVV10_Å": 37.7, "formation_energy_eV_per_formula_unit": {"HSE06": -2.74, "r²SCAN+rVV10": -2.55, "rev-vdW-DF2": -2.49}}, "formation_energy_when_neutral_eV": {"from hcp Ru, H₂ gas and bcc W": {"HSE06": 2.96, "r²SCAN+rVV10": 3.1, "rev-vdW-DF2": 3.12}, "on the two limits": "They are lower bounds, since a guest's own compounds with the host's elements may form first, which can raise them by several eV.", "W-rich, with Ru from hcp Ru and H from H₂ gas": {"HSE06": 2.96, "r²SCAN+rVV10": 3.1, "rev-vdW-DF2": 3.12}, "S-rich, with Ru from hcp Ru and H from H₂ gas": {"HSE06": 0.21, "r²SCAN+rVV10": 0.55, "rev-vdW-DF2": 0.63}}, "energy_to_part_it_into_its_two_neutral_defects_eV": {"HSE06": 1.73, "r²SCAN+rVV10": 1.68, "rev-vdW-DF2": 1.6}, "charge_with_the_Fermi_level_at_mid_gap": {"HSE06": "0", "screened hybrid": "0", "r²SCAN+rVV10": "0", "rev-vdW-DF2": "0"}, "charges_stable_within_the_gap": {"HSE06": [1, 0, -1], "screened hybrid": [1, 0, -1]}, "charge_transition_levels": [{"transition": "(+1/0)", "from_the_vacuum_eV": {"HSE06": -5.13, "screened hybrid": -5.13, "r²SCAN+rVV10": -5.13, "rev-vdW-DF2": -5.14, "r²SCAN+rVV10 with spin–orbit coupling": -5.14}, "above_the_valence_band_eV": {"HSE06": 0.98, "screened hybrid": 1.3, "r²SCAN+rVV10": 0.82, "rev-vdW-DF2": 0.79, "r²SCAN+rVV10 with spin–orbit coupling": 0.59}, "below_the_conduction_band_eV": {"HSE06": 1.38, "screened hybrid": 1.63, "r²SCAN+rVV10": 1.15, "rev-vdW-DF2": 1.08, "r²SCAN+rVV10 with spin–orbit coupling": 1.12}}, {"transition": "(0/-1)", "from_the_vacuum_eV": {"HSE06": -4.25, "screened hybrid": -4.22, "r²SCAN+rVV10": -4.24, "rev-vdW-DF2": -4.33, "r²SCAN+rVV10 with spin–orbit coupling": -4.24}, "above_the_valence_band_eV": {"HSE06": 1.87, "screened hybrid": 2.21, "r²SCAN+rVV10": 1.71, "rev-vdW-DF2": 1.6, "r²SCAN+rVV10 with spin–orbit coupling": 1.48}, "below_the_conduction_band_eV": {"HSE06": 0.49, "screened hybrid": 0.72, "r²SCAN+rVV10": 0.26, "rev-vdW-DF2": 0.26, "r²SCAN+rVV10 with spin–orbit coupling": 0.23}}], "agreement_of_the_methods": "HSE06, r²SCAN+rVV10 and rev-vdW-DF2 agree on the sign of the formation energy from the elements, and span 0.16 eV, or 5% of the largest. HSE06, screened hybrid, r²SCAN+rVV10 and rev-vdW-DF2 agree on its charge at mid-gap. From the vacuum, the 4 functionals' (+1/0) levels span 0.01 eV, or 0% of HSE06's gap. From the vacuum, the 4 functionals' (0/-1) levels span 0.11 eV, or 5% of HSE06's gap.", "states": [{"charge": 1, "method": "HSE06", "net_spin_μB": 0, "structure": "One Ru lies 0.18 Å along the normal and 0.14 Å sideways from a site of W, with 6 S at 2.31 (×3), 2.36 (×2) and 2.96 Å and 6 W at 3.05 (×2), 3.17 (×2) and 3.29 (×2) Å. One H lies 1.10 Å beyond the sheet's outer plane of atoms, leaning from its nearest atom, with 1 S at 1.36 Å. The Ru and the H are 4.31 Å apart.", "Bader_charges_e": ["Ru +0.46", "H +0.01"], "one_electron_levels_in_the_gap_eV": {"HSE06": ["1.77: empty, 39% on S, 37% on W, 24% on Ru", "1.88: empty, 51% on W, 30% on S, 19% on Ru", "2.32: empty, 40% on S, 37% on W, 23% on Ru"], "r²SCAN+rVV10 with spin–orbit coupling": ["1.09 (×2): empty", "1.22 (×2): empty", "1.60 (×2): empty"]}, "charge_correction_eV": 0.8, "nearest_atoms": ["Ru 1.38 0.80 -0.17", "H -1.38 -0.80 2.73", "S -0.46 -0.27 1.88", "S -0.30 -0.17 -1.42", "S 1.27 2.50 1.47", "S 2.80 -0.15 1.47", "S 1.25 2.61 -1.61", "S 2.88 -0.22 -1.61", "S -1.92 -2.96 1.61", "S -3.53 -0.19 1.61", "W 4.43 0.71 -0.05", "W 2.83 3.48 -0.05", "W -1.89 0.71 0.11", "W -0.33 -1.99 0.11", "W -0.30 3.47 0.01", "W 2.86 -2.00 0.01", "S -1.88 2.58 1.61", "S 1.30 -2.91 1.61", "W -3.48 -2.01 0.05"]}, {"charge": 0, "method": "HSE06", "net_spin_μB": 1, "structure": "One Ru lies 0.20 Å along the normal and 0.29 Å sideways from a site of W, with 6 S at 2.29, 2.32 (×2), 2.34, 2.42 and 3.00 Å and 6 W at 2.92, 3.00, 3.05, 3.32, 3.34 and 3.53 Å. One H lies 1.08 Å beyond the sheet's outer plane of atoms, leaning from its nearest atom, with 1 S at 1.36 Å. The Ru and the H are 4.36 Å apart.", "largest_moments_μB": ["Ru 0.36", "W 0.25", "W 0.12", "S 0.12"], "Bader_charges_e": ["Ru +0.48", "H -0.01"], "one_electron_levels_in_the_gap_eV": {"HSE06": ["0.89: up, filled, 43% on W, 38% on S, 18% on Ru", "2.10: up, empty, 53% on W, 30% on S, 17% on Ru", "1.94: down, empty, 42% on W, 35% on S, 23% on Ru", "2.17: down, empty, 55% on W, 28% on S, 16% on Ru"], "r²SCAN+rVV10 with spin–orbit coupling": ["0.78: filled", "1.28: empty", "1.42: empty", "1.50: empty"]}, "nearest_atoms": ["Ru 1.37 0.88 -0.19", "H -1.37 -0.88 2.71", "S -0.46 -0.37 1.83", "S -0.29 -0.27 -1.36", "S 1.20 2.62 -1.67", "S 2.71 -0.25 1.48", "S 1.24 2.49 1.48", "S 2.78 -0.31 -1.58", "S -1.99 -3.07 1.63", "S -3.56 -0.28 1.61", "W 2.78 3.44 -0.07", "W 4.35 0.62 -0.04", "W -0.35 3.40 -0.01", "W -0.38 -2.16 0.12", "W -1.93 0.61 0.10", "W 2.77 -2.14 0.02", "S 1.24 -3.06 1.62", "S -1.91 2.48 1.59", "W -3.53 -2.11 0.05", "S 4.37 2.47 -1.60"]}, {"charge": -1, "method": "HSE06", "net_spin_μB": 0, "structure": "One Ru lies 0.19 Å along the normal and 0.45 Å sideways from a site of W, with 5 S at 2.27 (×2), 2.33, 2.36 and 2.43 Å and 5 W at 2.81, 2.94, 2.96, 3.36 and 3.51 Å. From it, that site's other neighbours are 1 S at 3.07 Å. One H lies 1.06 Å beyond the sheet's outer plane of atoms, leaning from its nearest atom, with 1 S at 1.36 Å. The Ru and the H are 4.42 Å apart.", "Bader_charges_e": ["Ru +0.44", "H -0.03"], "one_electron_levels_in_the_gap_eV": {"HSE06": ["0.03: filled, 42% on W, 31% on S, 25% on Ru", "0.14: filled, 42% on W, 34% on S, 22% on Ru", "1.05: filled, 45% on W, 37% on S, 18% on Ru"], "r²SCAN+rVV10 with spin–orbit coupling": ["0.15 (×2): filled", "0.93 (×2): filled", "1.62 (×2): empty"]}, "charge_correction_eV": 0.77, "nearest_atoms": ["Ru 1.37 0.97 -0.18", "H -1.37 -0.97 2.69", "S -0.46 -0.47 1.82", "S -0.25 -0.35 -1.28", "S 2.58 -0.34 1.46", "S 1.22 2.50 1.49", "S 1.16 2.63 -1.73", "S 2.69 -0.38 -1.55", "S -2.03 -3.17 1.64", "S -3.58 -0.35 1.61", "W 2.73 3.42 -0.09", "W 4.27 0.55 -0.03", "W -0.36 3.36 -0.04", "W -0.40 -2.30 0.13", "W -1.95 0.53 0.10", "W 2.70 -2.27 0.02", "S 1.20 -3.19 1.63", "S 4.32 2.39 -1.60", "S -1.92 2.41 1.58", "W -3.56 -2.18 0.06", "S 4.28 2.41 1.49"], "next_states_found": [{"higher_by_eV": {"HSE06": 0.22}, "net_spin_μB": 0, "structure": "One Ru lies 0.20 Å along the normal and 0.47 Å sideways from a site of W, with 5 S at 2.27 (×2), 2.33, 2.36 and 2.45 Å and 5 W at 2.79, 2.92, 2.96, 3.40 and 3.51 Å. From it, that site's other neighbours are 1 S at 3.37 Å. One H lies 1.72 Å along the normal and 0.84 Å sideways from a site of W, with 1 S at 1.36 Å. The Ru and the H are 2.36 Å apart."}, {"higher_by_eV": {"HSE06": 0.25}, "net_spin_μB": 0, "structure": "One Ru lies 0.20 Å along the normal and 0.42 Å sideways from a site of W, with 5 S at 2.30 (×2) and 2.37 (×3) Å and 6 W at 2.84 (×2), 3.23 (×2) and 3.58 (×2) Å. From it, that site's other neighbours are 1 S at 3.07 Å. One H lies 1.06 Å beyond the sheet's outer plane of atoms, leaning from its nearest atom, with 1 S at 1.36 Å. The Ru and the H are 4.42 Å apart. Its moments are opposed (a broken-symmetry state), so this isn't a true gap between multiplets."}]}], "lowest_neutral_shapes_of_the_search": [{"method": "r²SCAN+rVV10, roughly, in the small cell", "above_the_lowest_eV": 0.0, "net_spin_μB": 1, "structure": "One Ru lies 0.20 Å along the normal and 0.29 Å sideways from a site of W, with 6 S at 2.29, 2.33 (×2), 2.35, 2.44 and 3.00 Å and 6 W at 2.92, 3.00, 3.06, 3.35 (×2) and 3.54 Å. One H lies 1.06 Å beyond the sheet's outer plane of atoms, leaning from its nearest atom, with 1 S at 1.37 Å. The Ru and the H are 4.37 Å apart."}, {"method": "r²SCAN+rVV10, roughly, in the small cell", "above_the_lowest_eV": 0.29, "net_spin_μB": 1, "structure": "One Ru lies 0.21 Å along the normal and 0.33 Å sideways from a site of W, with 5 S at 2.29, 2.33 (×2), 2.35 and 2.45 Å and 6 W at 2.90, 2.98, 3.06, 3.36, 3.39 and 3.59 Å. From it, that site's other neighbours are 1 S at 3.33 Å. One H lies 1.86 Å along the normal and 0.89 Å sideways from a site of W, with 1 S at 1.35 Å. The Ru and the H are 2.43 Å apart."}, {"method": "r²SCAN+rVV10, roughly, in the small cell", "above_the_lowest_eV": 2.1, "net_spin_μB": 3, "structure": "One Ru lies 0.30 Å sideways from a site of W, with 6 S at 2.36 (×4), 2.60 and 2.63 Å and 6 W at 2.94 (×2), 3.19, 3.25, 3.43 and 3.45 Å. One H lies 0.26 Å beyond the sheet's outer plane of atoms, with 1 S at 1.51 Å and 1 W at 1.88 Å. The Ru and the H are 3.81 Å apart."}], "run_times": ["r²SCAN+rVV10 single point in our DFT code (48 atoms): 13 s on 4 vCPUs (AMD EPYC).", "r²SCAN+rVV10 rough relaxations of the search, up to eight in turn, in our DFT code, 16 runs (49 atoms): 73 to 1,890 s each on 4 vCPUs (AMD EPYC 9755).", "relaxations with a learned potential, and not DFT (49 atoms): 3 s on one shared H100.", "relaxations with the learned potential PET-MAD, and not DFT (49 atoms): 140 s on 16 vCPUs (AMD EPYC).", "r²SCAN+rVV10 single point in our DFT code, 5 runs (108 to 109 atoms): 25 to 127 s each on 16 vCPUs (AMD EPYC, AMD EPYC 9755, Intel Xeon 6975P-C).", "r²SCAN+rVV10 relaxation in our DFT code, 11 runs (109 atoms): 99 to 286 s each on 16 vCPUs (AMD EPYC 9755, Intel Xeon 6975P-C).", "HSE06 single point in our DFT code (108 atoms): 15 s on one H200.", "HSE06 relaxation in our DFT code, 10 runs (109 atoms): 13 to 34 s each on one H100.", "HSE06 search for a lower electronic state in our DFT code, 3 runs (109 atoms): 47 to 75 s each on one H100.", "r²SCAN+rVV10 search for a lower electronic state in our DFT code, 3 runs (109 atoms): 407 to 541 s each on 16 vCPUs (AMD EPYC 9755).", "screened hybrid single point in our DFT code (108 atoms): 26 s on one H100.", "screened hybrid single point with a search for a lower electronic state in our DFT code, 3 runs (109 atoms): 48 to 111 s each on one H100.", "rev-vdW-DF2 single point in our DFT code (108 atoms): 22 s on 16 vCPUs (AMD EPYC).", "rev-vdW-DF2 relaxation with a search for a lower electronic state in our DFT code, 3 runs (109 atoms): 111 to 333 s each on 16 vCPUs (AMD EPYC 9755, Intel Xeon 6975P-C).", "r²SCAN+rVV10 spin–orbit single point in our DFT code (108 atoms): 12 s on one H200.", "r²SCAN+rVV10 spin–orbit single point with a search for a lower electronic state in our DFT code, 3 runs (109 atoms): 18 to 37 s each on one H100."]}